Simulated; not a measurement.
{"formula": "BaCaMgAs2", "space_group": "Cmc2_1", "property": "Seebeck coefficient against doping and temperature", "of": {"carriers": "electrons"}, "method": {"name": "Boltzmann equation at a constant relaxation time, on r²SCAN's bands with spin–orbit coupling and without rVV10", "program": "The DFT code and BoltzTraP2 26.3.1", "known_error": "In our tests on 18 doped crystals with gaps under 1 eV in r²SCAN, it missed 76 measured coefficients by 24 μV/K in the median, and nine in ten by under 100. Our checks add no k-points between the lines that a note describes, so a value can occasionally be off by several times what they show, above all where many bands cross near an edge, as in a supercell."}, "notes": ["Each mass is that of one parabolic band with as many electrons and the same conductivity or Seebeck coefficient. Those are of the electrons alone, and count the undoped crystal's own among them.", "The values without an axis are for grains of all orientations side by side.", "While one sign of carrier conducts, the coefficient depends on how the relaxation time changes with energy, and not on its length. The second set of values has scattering in proportion to the density of states, which in doped crystals missed measurements by more, nearly always falling short, and sometimes had the wrong sign.", "Doping only moves the Fermi level in the static crystal's bands, which is crude at 10²¹ per cm³. Phonon drag and polarons are left out, and whether the crystal can be so doped or so heated isn't calculated."], "caution": "Some of these results are doubtful; see the notes after them.", "values": {"net_doping_per_cm3": [1e+18, 1e+19, 1e+20, 1e+21], "seebeck_coefficient_microvolt_per_K": {"300 K": [-396, -206, -67, -31], "600 K": [-492, -298, -131, -61], "900 K": [-545, -365, -189, -89]}, "seebeck_coefficient_with_scattering_by_density_of_states_microvolt_per_K": {"300 K": [-348, -162, -35, -13], "600 K": [-433, -238, -69, -2], "900 K": [-474, -288, -105, -3]}, "seebeck_coefficient_by_axis_microvolt_per_K": {"a": {"300 K": [-397, -207, -68, -30], "600 K": [-493, -298, -131, -57], "900 K": [-555, -364, -186, -81]}, "b": {"300 K": [-396, -206, -64, 27], "600 K": [-484, -289, -114, 3], "900 K": [-521, -340, -155, -44]}, "c": {"300 K": [-394, -205, -66, -46], "600 K": [-495, -301, -142, -83], "900 K": [-522, -386, -218, -117]}}, "conductivity_over_relaxation_time_1e18_per_ohm_m_s": {"300 K": [0.077, 0.76, 6.8, 39], "600 K": [0.071, 0.7, 6.4, 38], "900 K": [0.064, 0.62, 5.7, 36]}, "conductivity_over_relaxation_time_by_axis_1e18_per_ohm_m_s": {"a": {"300 K": [0.16, 1.6, 15, 80], "600 K": [0.15, 1.5, 14, 77], "900 K": [0.13, 1.3, 12, 74]}, "b": {"300 K": [0.03, 0.29, 2.6, 5.9], "600 K": [0.027, 0.26, 2.3, 6.0], "900 K": [0.022, 0.22, 1.9, 6.2]}, "c": {"300 K": [0.039, 0.39, 3.4, 31], "600 K": [0.036, 0.36, 3.3, 30], "900 K": [0.035, 0.33, 3.2, 29]}}, "undoped_seebeck_coefficient_microvolt_per_K": {"600 K": -159, "900 K": -147}, "undoped_seebeck_coefficient_with_scattering_by_density_of_states_microvolt_per_K": {"600 K": -295, "900 K": -254}, "undoped_seebeck_coefficient_by_axis_microvolt_per_K": {"a": {"600 K": -701, "900 K": -509}, "b": {"600 K": -167, "900 K": -157}, "c": {"600 K": 516, "900 K": 334}}, "undoped_conductivity_over_relaxation_time_1e18_per_ohm_m_s": {"600 K": 0.00031, "900 K": 0.013}, "undoped_conductivity_over_relaxation_time_by_axis_1e18_per_ohm_m_s": {"a": {"600 K": 0.00046, "900 K": 0.02}, "b": {"600 K": 0.00012, "900 K": 0.0045}, "c": {"600 K": 0.00037, "900 K": 0.015}}, "undoped_carriers_of_each_sign_per_cm3": {"600 K": 2600000000000000.0, "900 K": 1.3e+17}, "fermi_level_above_the_conduction_band_bottom_eV": {"300 K": [-0.05, 0.02, 0.15, 0.44], "600 K": [-0.17, -0.04, 0.13, 0.43], "900 K": [-0.31, -0.12, 0.09, 0.41]}, "conductivity_mass_in_electron_masses": {"300 K": [0.37, 0.37, 0.41, 0.72], "600 K": [0.4, 0.4, 0.44, 0.74], "900 K": [0.45, 0.45, 0.5, 0.77]}, "seebeck_mass_in_electron_masses": {"300 K": [0.47, 0.47, 0.5, 1.0], "600 K": [0.5, 0.5, 0.54, 1.0], "900 K": [0.56, 0.57, 0.63, 1.0]}, "highest_power_factor_over_relaxation_time_1e10_W_per_m_K2_s": {"300 K": 4.4, "600 K": 14, "900 K": 29}, "doping_at_that_power_factor_per_cm3": {"300 K": 6e+20, "600 K": 7e+20, "900 K": 1e+21}, "seebeck_coefficient_at_that_power_factor_microvolt_per_K": {"300 K": -39, "600 K": -68, "900 K": -90}, "with_a_coefficient_of_at_least_100_microvolt_per_K": {"highest_power_factor_over_relaxation_time_1e10_W_per_m_K2_s": {"300 K": 3.7, "600 K": 11, "900 K": 28}, "doping_at_that_power_factor_per_cm3": {"300 K": 3e+19, "600 K": 2e+20, "900 K": 7e+20}, "seebeck_coefficient_at_that_power_factor_microvolt_per_K": {"300 K": -133, "600 K": -101, "900 K": -100}}, "gap_of_these_bands_eV": 0.97}, "structure": {"cell": {"a": 4.451, "b": 17.702, "c": 7.095}, "sites": [["Ba", "4a", 0, 0.1983, 0], ["Ca", "4a", 0, 0.0257, 0.2939], ["Mg", "4a", 0, 0.4071, 0.127], ["As", "4a", 0, 0.1631, 0.5312], ["As", "4a", 0, 0.4455, 0.5034]], "relaxed_in": "r²SCAN+rVV10", "starting_structure": "a calculated one from the Open Quantum Materials Database"}, "ground_state": {"method": "r²SCAN+rVV10", "program": "dft", "energy_above_hull_meV_per_atom": 0, "magnetic_order": "none"}, "notes_on_the_results": {"notes": ["The undoped crystal's own electrons and holes change the coefficient by 10 μV/K or more up to 10¹⁸ per cm³ at 900 K, and the second set's often at heavier doping and lower temperature too. Those values hang on the gap, and on giving electrons and holes the same relaxation time. r²SCAN usually makes a gap too narrow. HSE06 gives these bands a gap of 1.19 eV.", "The bands have a gap of 0.97 eV, against a gap of 1.00 eV without spin–orbit coupling.", "Within 0.3 eV of their bottom, the conduction bands have minima at the zone-boundary point k = (0, 1, 0) (one valley). Here k is in the reciprocal axes of the conventional cell. Valleys with a barrier of under 15 meV between them count as one. Where two bands cross, the interpolation can make the crossing look like a valley.", "The sums count the calculated bands' states within 1.2 eV of the band edges, with BoltzTraP2's limit on the Fermi function's argument (fd._FD_XMAX) set to 60. For the second set, our script finds the mean squared velocity at each energy in bins of 0.005 meV, on up to eight randomly shifted k-meshes.", "BoltzTraP2 interpolated the bands from 380 k-points that symmetry leaves distinct, and misses further points near the edges by about 1 meV. The crystal's lattice planes lie up to 8.9 Å apart, so each k-point near a band edge was put on a line of 16 across the zone, at right angles to those planes. As a check, the sums were repeated with lines of half as many, and with a Fourier series that is smoother from one line to the next, each time with other random shifts. That changes the given tables of Seebeck coefficients and conductivities by 3% or less, with a coefficient's size taken as at least 86 μV/K and at most 500.", "The undoped values hang on the gap, and the coefficient above all on the assumption that electrons and holes have the same relaxation time. At 600 K they hold only for a perfect crystal, since a real one's defects can outnumber so few carriers. At 300 K so few carriers cross the gap that they aren't given.", "The highest power factor is sought among the dopings of 10¹⁷ to 10²¹ per cm³ that give the coefficient the carriers' own sign, and leave the Fermi level within 0.5 eV of the gap. At 300, 600 and 900 K its coefficient is under 100 μV/K in size, so the carriers' own conduction of heat would leave a poor thermoelectric.", "The remaining notes are on the crystal's structure and ground state.", "At its size, the gap in r²SCAN+rVV10 is typically 20 to 40% too narrow, by our tests, and can be under half the real one."]}, "run_times": {"this_property": ["r²SCAN single point, 2 runs (10 atoms): 11 s (36 k-points) and 25 s (160 k-points) on 4 vCPUs (AMD EPYC).", "r²SCAN single point with band energies (10 atoms, 120 k-points, bands at 83 k-points): 16 s on 16 vCPUs (AMD EPYC).", "r²SCAN single point with band energies (10 atoms, 120 k-points, bands at 8 k-points): 22 s on 4 vCPUs (AMD EPYC).", "r²SCAN+SOC single point with band energies, 3 runs (10 atoms, 80 k-points): from 27 s (bands at 37 k-points) to 44 s (bands at 86 k-points) on 16 vCPUs (AMD EPYC), summing to 1.8 min.", "r²SCAN+SOC single point with band energies (10 atoms, 80 k-points, bands at 195 k-points): 3.0 min on 16 vCPUs (Intel Xeon).", "BoltzTraP2, band interpolation and Boltzmann transport, 3 runs (10 atoms, 18 bands): from 12 s to 13 s (both of those: 380 irreducible k-points) on 4 vCPUs (AMD EPYC), summing to 38 s.", "BoltzTraP2, band interpolation and search for valleys (10 atoms, 18 bands, 191 irreducible k-points): 4 s on 4 vCPUs (AMD EPYC).", "Together these used 87 vCPU-minutes."]}}